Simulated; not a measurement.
{"material": "amorphous Si₀.₈Ta₀.₂O₂.₁ on GaN", "family": "amorphous insulators on GaN and silicon carbide", "design": {"channel": "GaN", "host": "Si", "guest": "Ta", "share": 0.2, "nitrogen": 0}, "what": "one periodic stack of amorphous Si₀.₈Ta₀.₂O₂.₁ and GaN(0001), with two interfaces", "formula": "Ga120Ta8H18N120O93Si32", "method": "Quenched from the melt with the learned potential PET-MAD, and partly relaxed in r²SCAN with the channel's inner planes held. The barriers use this stack's line-up, HSE06 edges for the channel, and dielectric-dependent PBE0 edges for the vibrating glass. The channel is two mirrored halves, whose backs are capped with hydrogen and face each other across a gap.", "check_against_measurements": {"summary": "Barriers for holes were compared with 18 photoemission values from three groups, mostly of simple oxides on GaN. A change of insulator within one group's values was 0.63 eV off, against 1.03 eV for predicting no change, but among the metal oxides alone it was hardly better than predicting no change. Barriers for electrons failed the same check (1.6 eV off, no better than no change), and oxynitrides, the interface's own dipole and the other properties are unchecked.", "properties": {"barrier for holes": {"bar": "missed, with an error in a change of 0.63 eV, where 0.5 was allowed and predicting no change gives 1.03", "least_change_taken_as_resolved": "0.65 eV"}}, "failed": {"barrier for electrons": "an error in a change of 1.63 eV, against a bar of 0.50 and 1.60 for predicting no change"}}, "known_limit": "Against 12 measured cases on GaN and SiC, ten of this method's conduction edges were within about 0.8 eV, as often high as low. MgO's was about 3 eV too low, and that of an oxide of Al and Ti 1.5 eV too high. So a change in the barrier for electrons between insulators was no better than predicting none.", "caveats": ["By our own rule, a cell is partly crystallised if its cations' strongest Bragg peak is over half a perfect crystal's. Glassy ones have 0.15 to 0.4 of it, and some lie between.", "The hybrid's gaps of these glasses can miss those of real films by about 2 eV either way. Silica's is 9.9 eV against a measured 8.9 (Afanas'ev and Stesmans, 2000), and MgO's barriers on GaN are 2.3 eV for holes and 0.1 for electrons, against a measured 1.2 and 2.8 (Supardan and colleagues, 2019)."], "against_photoemission": "This very pair wasn't compared. In the check's SiO₂ on GaN, the barrier for holes is within 0.1 eV of the median of 2 series of measurements (whose values span 1.2 eV). This design may miss by another amount.", "quench_ps": 13.8, "partly_crystallised": false, "strongest_bragg_peak_of_the_cations": 0.284, "barriers_ev": {"electrons": 2.322, "holes": 2.768}, "r2scan_gap_at_one_k_point_ev": 0.919, "largest_force_left_ev_angstrom": 0.057, "structure_from_learned_potential": {"lattice_angstrom": [[9.567, 5.524, 0.0], [-9.567, 5.524, 0.0], [0.0, 0.0, 48.545]], "sites_fractional": [["Ga", 0.0009, 0.4985, 0.5776], ["Ga", 0.1629, 0.8264, 0.5779], ["Ga", 0.0009, 0.0029, 0.5795], ["Ga", 0.1739, 0.3322, 0.5796], ["Ga", 0.3348, 0.6643, 0.578], ["Ga", 0.3256, 0.1577, 0.5786], ["Ga", 0.5014, 0.499, 0.5767], ["Ga", 0.6713, 0.8282, 0.5787], ["Ga", 0.499, 0.9965, 0.5795], ["Ga", 0.6631, 0.3333, 0.5805], ["Ga", 0.8307, 0.6611, 0.5756], ["Ga", 0.8355, 0.1714, 0.5787], ["N", 0.1667, 0.6635, 0.5639], ["N", 0.3313, 0.9934, 0.5655], ["N", 0.1637, 0.1636, 0.5643], ["N", 0.3352, 0.5002, 0.5647], ["N", 0.5055, 0.8333, 0.5657], ["N", 0.4948, 0.3254, 0.5653], ["N", 0.6679, 0.6639, 0.5627], ["N", 0.8338, 0.0031, 0.5658], ["N", 0.6629, 0.1658, 0.5664], ["N", 0.8302, 0.4931, 0.5644], ["N", 0.0003, 0.834, 0.5652], ["N", 0.0068, 0.3343, 0.5655], ["Ga", 0.1667, 0.6662, 0.5244], ["Ga", 0.3332, 0.9993, 0.5251], ["Ga", 0.1661, 0.1663, 0.5248], ["Ga", 0.3332, 0.4998, 0.5247], ["Ga", 0.5012, 0.8336, 0.5253], ["Ga", 0.4996, 0.3318, 0.5251], ["Ga", 0.6666, 0.6666, 0.5237], ["Ga", 0.8336, 0.0006, 0.5254], ["Ga", 0.6658, 0.1667, 0.5255], ["Ga", 0.8324, 0.4983, 0.5245], ["Ga", 0.0007, 0.8344, 0.5248], ["Ga", 0.0017, 0.3335, 0.5252], ["N", 0.0, 0.5, 0.5113], ["N", 0.1667, 0.8333, 0.5113], ["N", 0.0, 0.0, 0.5113], ["N", 0.1667, 0.3333, 0.5113], ["N", 0.3333, 0.6667, 0.5113], ["N", 0.3333, 0.1667, 0.5113], ["N", 0.5, 0.5, 0.5113], ["N", 0.6667, 0.8333, 0.5113], ["N", 0.5, 0.0, 0.5113], ["N", 0.6667, 0.3333, 0.5113], ["N", 0.8333, 0.6667, 0.5113], ["N", 0.8333, 0.1667, 0.5113], ["Ga", 0.0, 0.5, 0.471], ["Ga", 0.1667, 0.8333, 0.471], ["Ga", 0.0, 0.0, 0.471], ["Ga", 0.1667, 0.3333, 0.471], ["Ga", 0.3333, 0.6667, 0.471], ["Ga", 0.3333, 0.1667, 0.471], ["Ga", 0.5, 0.5, 0.471], ["Ga", 0.6667, 0.8333, 0.471], ["Ga", 0.5, 0.0, 0.471], ["Ga", 0.6667, 0.3333, 0.471], ["Ga", 0.8333, 0.6667, 0.471], ["Ga", 0.8333, 0.1667, 0.471], ["N", 0.1667, 0.6667, 0.4578], ["N", 0.3333, 1.0, 0.4578], ["N", 0.1667, 0.1667, 0.4578], ["N", 0.3333, 0.5, 0.4578], ["N", 0.5, 0.8333, 0.4578], ["N", 0.5, 0.3333, 0.4578], ["N", 0.6667, 0.6667, 0.4578], ["N", 0.8333, 1.0, 0.4578], ["N", 0.6667, 0.1667, 0.4578], ["N", 0.8333, 0.5, 0.4578], ["N", 0.0, 0.8333, 0.4578], ["N", 1.0, 0.3333, 0.4578], ["Ga", 0.1667, 0.6667, 0.4175], ["Ga", 0.3333, 1.0, 0.4175], ["Ga", 0.1667, 0.1667, 0.4175], ["Ga", 0.3333, 0.5, 0.4175], ["Ga", 0.5, 0.8333, 0.4175], ["Ga", 0.5, 0.3333, 0.4175], ["Ga", 0.6667, 0.6667, 0.4175], ["Ga", 0.8333, 1.0, 0.4175], ["Ga", 0.6667, 0.1667, 0.4175], ["Ga", 0.8333, 0.5, 0.4175], ["Ga", 0.0, 0.8333, 0.4175], ["Ga", 1.0, 0.3333, 0.4175], ["N", 0.0, 0.5, 0.4043], ["N", 0.1667, 0.8333, 0.4043], ["N", 0.0, 0.0, 0.4043], ["N", 0.1667, 0.3333, 0.4043], ["N", 0.3333, 0.6667, 0.4043], ["N", 0.3333, 0.1667, 0.4043], ["N", 0.5, 0.5, 0.4043], ["N", 0.6667, 0.8333, 0.4043], ["N", 0.5, 0.0, 0.4043], ["N", 0.6667, 0.3333, 0.4043], ["N", 0.8333, 0.6667, 0.4043], ["N", 0.8333, 0.1667, 0.4043], ["Ga", 0.0, 0.5, 0.364], ["Ga", 0.1667, 0.8333, 0.364], ["Ga", 0.0, 0.0, 0.364], ["Ga", 0.1667, 0.3333, 0.364], ["Ga", 0.3333, 0.6667, 0.364], ["Ga", 0.3333, 0.1667, 0.364], ["Ga", 0.5, 0.5, 0.364], ["Ga", 0.6667, 0.8333, 0.364], ["Ga", 0.5, 0.0, 0.364], ["Ga", 0.6667, 0.3333, 0.364], ["Ga", 0.8333, 0.6667, 0.364], ["Ga", 0.8333, 0.1667, 0.364], ["N", 0.1667, 0.6667, 0.3508], ["N", 0.3333, 1.0, 0.3508], ["N", 0.1667, 0.1667, 0.3508], ["N", 0.3333, 0.5, 0.3508], ["N", 0.5, 0.8333, 0.3508], ["N", 0.5, 0.3333, 0.3508], ["N", 0.6667, 0.6667, 0.3508], ["N", 0.8333, 1.0, 0.3508], ["N", 0.6667, 0.1667, 0.3508], ["N", 0.8333, 0.5, 0.3508], ["N", 0.0, 0.8333, 0.3508], ["N", 1.0, 0.3333, 0.3508], ["H", 0.3333, 1.0, 0.3298], ["H", 0.1667, 0.1667, 0.3298], ["H", 0.3333, 0.5, 0.3298], ["H", 0.5, 0.8333, 0.3298], ["H", 0.6667, 0.6667, 0.3298], ["H", 0.6667, 0.1667, 0.3298], ["H", 0.8333, 0.5, 0.3298], ["H", 0.0, 0.8333, 0.3298], ["H", 1.0, 0.3333, 0.3298], ["Ga", 0.0017, 0.5004, 0.004], ["Ga", 0.1575, 0.8297, 0.9991], ["Ga", 0.0067, 0.0084, 0.0003], ["Ga", 0.1662, 0.3397, 0.9995], ["Ga", 0.3353, 0.673, 0.0006], ["Ga", 0.3332, 0.1709, 0.9982], ["Ga", 0.4957, 0.5006, 0.0011], ["Ga", 0.6657, 0.8408, 0.0009], ["Ga", 0.4993, 0.006, 0.0026], ["Ga", 0.6679, 0.337, 0.0009], ["Ga", 0.8339, 0.6689, 0.0057], ["Ga", 0.836, 0.1709, 0.9979], ["N", 0.1692, 0.6724, 0.0139], ["N", 0.3251, 0.9997, 0.0121], ["N", 0.1712, 0.1757, 0.0131], ["N", 0.3346, 0.5066, 0.0135], ["N", 0.5022, 0.8383, 0.0149], ["N", 0.4997, 0.3368, 0.014], ["N", 0.6653, 0.6706, 0.0119], ["N", 0.8357, 0.0026, 0.0123], ["N", 0.671, 0.1722, 0.0132], ["N", 0.8326, 0.5031, 0.0147], ["N", 0.9975, 0.8365, 0.0145], ["N", 0.9986, 0.3312, 0.0143], ["Ga", 0.168, 0.6684, 0.0538], ["Ga", 0.3315, 0.0003, 0.0529], ["Ga", 0.1684, 0.1688, 0.0531], ["Ga", 0.3328, 0.5005, 0.0535], ["Ga", 0.5, 0.8335, 0.0542], ["Ga", 0.4994, 0.333, 0.0536], ["Ga", 0.6652, 0.6671, 0.0539], ["Ga", 0.8343, 0.0011, 0.053], ["Ga", 0.6685, 0.1677, 0.0534], ["Ga", 0.8327, 0.4991, 0.0547], ["Ga", 0.0013, 0.835, 0.0544], ["Ga", 0.9998, 0.3315, 0.0538], ["N", 0.0, 0.5, 0.0667], ["N", 0.1667, 0.8333, 0.0667], ["N", 0.0, 0.0, 0.0667], ["N", 0.1667, 0.3333, 0.0667], ["N", 0.3333, 0.6667, 0.0667], ["N", 0.3333, 0.1667, 0.0667], ["N", 0.5, 0.5, 0.0667], ["N", 0.6667, 0.8333, 0.0667], ["N", 0.5, 0.0, 0.0667], ["N", 0.6667, 0.3333, 0.0667], ["N", 0.8333, 0.6667, 0.0667], ["N", 0.8333, 0.1667, 0.0667], ["Ga", 0.0, 0.5, 0.107], ["Ga", 0.1667, 0.8333, 0.107], ["Ga", 0.0, 0.0, 0.107], ["Ga", 0.1667, 0.3333, 0.107], ["Ga", 0.3333, 0.6667, 0.107], ["Ga", 0.3333, 0.1667, 0.107], ["Ga", 0.5, 0.5, 0.107], ["Ga", 0.6667, 0.8333, 0.107], ["Ga", 0.5, 0.0, 0.107], ["Ga", 0.6667, 0.3333, 0.107], ["Ga", 0.8333, 0.6667, 0.107], ["Ga", 0.8333, 0.1667, 0.107], ["N", 0.1667, 0.6667, 0.1202], ["N", 0.3333, 1.0, 0.1202], ["N", 0.1667, 0.1667, 0.1202], ["N", 0.3333, 0.5, 0.1202], ["N", 0.5, 0.8333, 0.1202], ["N", 0.5, 0.3333, 0.1202], ["N", 0.6667, 0.6667, 0.1202], ["N", 0.8333, 1.0, 0.1202], ["N", 0.6667, 0.1667, 0.1202], ["N", 0.8333, 0.5, 0.1202], ["N", 0.0, 0.8333, 0.1202], ["N", 1.0, 0.3333, 0.1202], ["Ga", 0.1667, 0.6667, 0.1605], ["Ga", 0.3333, 1.0, 0.1605], ["Ga", 0.1667, 0.1667, 0.1605], ["Ga", 0.3333, 0.5, 0.1605], ["Ga", 0.5, 0.8333, 0.1605], ["Ga", 0.5, 0.3333, 0.1605], ["Ga", 0.6667, 0.6667, 0.1605], ["Ga", 0.8333, 1.0, 0.1605], ["Ga", 0.6667, 0.1667, 0.1605], ["Ga", 0.8333, 0.5, 0.1605], ["Ga", 0.0, 0.8333, 0.1605], ["Ga", 1.0, 0.3333, 0.1605], ["N", 0.0, 0.5, 0.1737], ["N", 0.1667, 0.8333, 0.1737], ["N", 0.0, 0.0, 0.1737], ["N", 0.1667, 0.3333, 0.1737], ["N", 0.3333, 0.6667, 0.1737], ["N", 0.3333, 0.1667, 0.1737], ["N", 0.5, 0.5, 0.1737], ["N", 0.6667, 0.8333, 0.1737], ["N", 0.5, 0.0, 0.1737], ["N", 0.6667, 0.3333, 0.1737], ["N", 0.8333, 0.6667, 0.1737], ["N", 0.8333, 0.1667, 0.1737], ["Ga", 0.0, 0.5, 0.214], ["Ga", 0.1667, 0.8333, 0.214], ["Ga", 0.0, 0.0, 0.214], ["Ga", 0.1667, 0.3333, 0.214], ["Ga", 0.3333, 0.6667, 0.214], ["Ga", 0.3333, 0.1667, 0.214], ["Ga", 0.5, 0.5, 0.214], ["Ga", 0.6667, 0.8333, 0.214], ["Ga", 0.5, 0.0, 0.214], ["Ga", 0.6667, 0.3333, 0.214], ["Ga", 0.8333, 0.6667, 0.214], ["Ga", 0.8333, 0.1667, 0.214], ["N", 0.1667, 0.6667, 0.2272], ["N", 0.3333, 1.0, 0.2272], ["N", 0.1667, 0.1667, 0.2272], ["N", 0.3333, 0.5, 0.2272], ["N", 0.5, 0.8333, 0.2272], ["N", 0.5, 0.3333, 0.2272], ["N", 0.6667, 0.6667, 0.2272], ["N", 0.8333, 1.0, 0.2272], ["N", 0.6667, 0.1667, 0.2272], ["N", 0.8333, 0.5, 0.2272], ["N", 0.0, 0.8333, 0.2272], ["N", 1.0, 0.3333, 0.2272], ["H", 0.3333, 1.0, 0.2482], ["H", 0.1667, 0.1667, 0.2482], ["H", 0.3333, 0.5, 0.2482], ["H", 0.5, 0.8333, 0.2482], ["H", 0.6667, 0.6667, 0.2482], ["H", 0.6667, 0.1667, 0.2482], ["H", 0.8333, 0.5, 0.2482], ["H", 0.0, 0.8333, 0.2482], ["H", 1.0, 0.3333, 0.2482], ["O", 0.528, 0.1101, 0.8294], ["O", 0.1583, 0.1881, 0.6612], ["Si", 0.3181, 0.8089, 0.6275], ["O", 0.3755, 0.7436, 0.8759], ["Si", 0.9038, 0.5953, 0.862], ["Si", 0.7732, 0.2723, 0.883], ["O", 0.096, 0.4701, 0.9191], ["O", 0.8908, 0.16, 0.8096], ["O", 0.9019, 0.4763, 0.7873], ["O", 0.9235, 0.1808, 0.7108], ["Si", 0.9818, 0.6435, 0.634], ["Si", 0.1231, 0.8752, 0.8859], ["O", 0.311, 0.8474, 0.7446], ["Si", 0.1633, 0.3808, 0.931], ["Ta", 0.5377, 0.0051, 0.6619], ["O", 0.505, 0.488, 0.9619], ["Si", 0.6293, 0.5724, 0.8484], ["O", 0.0722, 0.0126, 0.9656], ["O", 0.6993, 0.8196, 0.7961], ["Si", 0.5223, 0.3417, 0.9511], ["O", 0.6385, 0.6206, 0.7617], ["O", 0.3364, 0.6849, 0.6153], ["Si", 0.5705, 0.4237, 0.6341], ["O", 0.1644, 0.9702, 0.7502], ["Ta", 0.4796, 0.2154, 0.8547], ["O", 0.2683, 0.2229, 0.7673], ["O", 0.6925, 0.9825, 0.734], ["O", 0.4441, 0.4641, 0.7268], ["O", 0.8482, 0.4367, 0.8737], ["Si", 0.1366, 0.1028, 0.8498], ["Si", 0.2651, 0.2365, 0.6337], ["O", 0.3829, 0.2077, 0.9617], ["O", 0.873, 0.713, 0.7889], ["O", 0.1871, 0.3799, 0.9636], ["O", 0.5225, 0.8963, 0.7742], ["O", 0.0766, 0.9063, 0.9157], ["O", 0.663, 0.3607, 0.9639], ["Ta", 0.0471, 0.5979, 0.9356], ["Si", 0.4844, 0.8596, 0.9514], ["O", 0.362, 0.7133, 0.9636], ["O", 0.3236, 0.9775, 0.7915], ["O", 0.2785, 0.1221, 0.6151], ["Si", 0.7963, 0.1498, 0.7314], ["O", 0.5744, 0.182, 0.7739], ["Si", 0.4297, 0.6961, 0.8497], ["O", 0.6014, 0.2133, 0.8816], ["O", 0.6669, 0.5263, 0.6589], ["O", 0.2953, 0.9336, 0.8842], ["O", 0.6821, 0.2062, 0.6621], ["O", 0.7762, 0.7971, 0.6701], ["O", 0.556, 0.4048, 0.8549], ["O", 0.8441, 0.798, 0.9492], ["O", 0.4232, 0.6885, 0.7234], ["O", 0.1718, 0.1741, 0.7167], ["O", 0.0433, 0.1752, 0.8561], ["Ta", 0.0938, 0.2581, 0.6891], ["Si", 0.2943, 0.5147, 0.804], ["Si", 0.7267, 0.8273, 0.9352], ["O", 0.9985, 0.7766, 0.6526], ["O", 0.8544, 0.1529, 0.9614], ["O", 0.111, 0.7393, 0.7827], ["Ta", 0.9638, 0.3442, 0.7909], ["O", 0.0456, 0.2201, 0.9219], ["Si", 0.4675, 0.1142, 0.7988], ["O", 0.2914, 0.5763, 0.8343], ["O", 0.9586, 0.6225, 0.8305], ["O", 0.4953, 0.9744, 0.7016], ["O", 0.6591, 0.3548, 0.6194], ["O", 0.5028, 0.6099, 0.6806], ["O", 0.5058, 0.998, 0.9657], ["Si", 0.2813, 0.2332, 0.7997], ["O", 0.7053, 0.6169, 0.7102], ["O", 0.4572, 0.9661, 0.6181], ["Si", 0.2521, 0.1332, 0.7389], ["O", 0.8807, 0.235, 0.7594], ["O", 0.9944, 0.4953, 0.9679], ["O", 0.6419, 0.578, 0.8156], ["O", 0.7184, 0.8027, 0.6134], ["O", 0.778, 0.634, 0.8642], ["Si", 0.9617, 0.6387, 0.7973], ["O", 0.6027, 0.6818, 0.9212], ["Ta", 0.4884, 0.8738, 0.7329], ["O", 0.8122, 0.1854, 0.8614], ["Ta", 0.8544, 0.3349, 0.6445], ["O", 0.01, 0.384, 0.831], ["O", 0.0729, 0.7769, 0.963], ["O", 0.9897, 0.3124, 0.6649], ["Ta", 0.8691, 0.8276, 0.6352], ["O", 0.4203, 0.3178, 0.6488], ["O", 0.1571, 0.455, 0.7841], ["Si", 0.3962, 0.549, 0.706], ["O", 0.4226, 0.2305, 0.8105], ["O", 0.6892, 0.212, 0.7262], ["O", 0.5402, 0.5137, 0.6127], ["O", 0.3422, 0.8394, 0.6598], ["O", 0.4285, 0.6377, 0.7889], ["O", 0.2201, 0.7526, 0.9205], ["Si", 0.3451, 0.8283, 0.8991], ["O", 0.6366, 0.4025, 0.744], ["Si", 0.4869, 0.5192, 0.9277], ["Si", 0.6639, 0.6403, 0.6791], ["O", 0.2335, 0.4425, 0.6986], ["O", 0.5135, 0.8245, 0.8283], ["O", 0.8381, 0.2214, 0.6147], ["O", 0.6454, 0.9366, 0.6591], ["O", 0.8907, 0.5821, 0.9236], ["O", 0.0394, 0.7103, 0.8788], ["O", 0.9112, 0.52, 0.6586], ["O", 0.0726, 0.9497, 0.8633], ["O", 0.4855, 0.8861, 0.9186], ["Si", 0.6073, 0.5249, 0.7349], ["O", 0.1552, 0.106, 0.8166], ["O", 0.9915, 0.9954, 0.6181], ["O", 0.3084, 0.3796, 0.8115], ["O", 0.867, 0.6671, 0.6135], ["O", 0.3274, 0.4619, 0.9189], ["O", 0.2181, 0.3296, 0.6158], ["Si", 0.5434, 0.8022, 0.7961], ["O", 0.1618, 0.7805, 0.6167], ["O", 0.5332, 0.6354, 0.8595], ["O", 0.4127, 0.1642, 0.7322], ["O", 0.8011, 0.9775, 0.9199], ["O", 0.9853, 0.5107, 0.6153], ["O", 0.6329, 0.8464, 0.9607], ["Si", 0.9403, 0.2217, 0.8406], ["Si", 0.0192, 0.8755, 0.9468], ["Si", 0.2221, 0.88, 0.7663], ["O", 0.5285, 0.3994, 0.9196], ["Si", 0.5761, 0.2376, 0.7421], ["O", 0.2971, 0.1773, 0.8633], ["Si", 0.716, 0.6851, 0.7899], ["Si", 0.8779, 0.1476, 0.9288], ["O", 0.8082, 0.2291, 0.9127]]}, "structure_after_r2scan": {"lattice_angstrom": [[9.567, 5.524, 0.0], [-9.567, 5.524, 0.0], [0.0, 0.0, 48.545]], "sites_fractional": [["Ga", 0.0014, 0.5001, 0.5782], ["Ga", 0.1666, 0.8306, 0.5765], ["Ga", 0.001, 0.9996, 0.579], ["Ga", 0.1729, 0.3311, 0.5796], ["Ga", 0.333, 0.6642, 0.5779], ["Ga", 0.3277, 0.1592, 0.5779], ["Ga", 0.5002, 0.4988, 0.5758], ["Ga", 0.6714, 0.8271, 0.5783], ["Ga", 0.5004, 0.997, 0.5793], ["Ga", 0.6598, 0.3326, 0.5802], ["Ga", 0.8305, 0.6595, 0.5747], ["Ga", 0.8353, 0.1706, 0.5779], ["N", 0.1653, 0.6628, 0.5637], ["N", 0.3357, 0.9974, 0.5645], ["N", 0.1634, 0.1627, 0.5643], ["N", 0.3331, 0.4994, 0.5646], ["N", 0.5057, 0.8327, 0.5657], ["N", 0.495, 0.327, 0.5645], ["N", 0.6678, 0.6633, 0.5625], ["N", 0.8345, 0.0022, 0.5658], ["N", 0.664, 0.1668, 0.5664], ["N", 0.8303, 0.4914, 0.5645], ["N", 0.9991, 0.8319, 0.5647], ["N", 0.0064, 0.3352, 0.5659], ["Ga", 0.1663, 0.6658, 0.5243], ["Ga", 0.3343, 0.0003, 0.5247], ["Ga", 0.1661, 0.1664, 0.5247], ["Ga", 0.3326, 0.4998, 0.5247], ["Ga", 0.5011, 0.8336, 0.5252], ["Ga", 0.4996, 0.332, 0.5247], ["Ga", 0.6666, 0.6666, 0.5235], ["Ga", 0.8338, 0.0004, 0.5252], ["Ga", 0.6656, 0.1668, 0.5255], ["Ga", 0.8326, 0.4978, 0.5245], ["Ga", 0.0004, 0.8341, 0.5245], ["Ga", 0.002, 0.3342, 0.5253], ["N", 0.0, 0.5, 0.5113], ["N", 0.1667, 0.8333, 0.5113], ["N", 0.0, 0.0, 0.5113], ["N", 0.1667, 0.3333, 0.5113], ["N", 0.3333, 0.6667, 0.5113], ["N", 0.3333, 0.1667, 0.5113], ["N", 0.5, 0.5, 0.5113], ["N", 0.6667, 0.8333, 0.5113], ["N", 0.5, 0.0, 0.5113], ["N", 0.6667, 0.3333, 0.5113], ["N", 0.8333, 0.6667, 0.5113], ["N", 0.8333, 0.1667, 0.5113], ["Ga", 0.0, 0.5, 0.471], ["Ga", 0.1667, 0.8333, 0.471], ["Ga", 0.0, 0.0, 0.471], ["Ga", 0.1667, 0.3333, 0.471], ["Ga", 0.3333, 0.6667, 0.471], ["Ga", 0.3333, 0.1667, 0.471], ["Ga", 0.5, 0.5, 0.471], ["Ga", 0.6667, 0.8333, 0.471], ["Ga", 0.5, 0.0, 0.471], ["Ga", 0.6667, 0.3333, 0.471], ["Ga", 0.8333, 0.6667, 0.471], ["Ga", 0.8333, 0.1667, 0.471], ["N", 0.1667, 0.6667, 0.4578], ["N", 0.3333, 1.0, 0.4578], ["N", 0.1667, 0.1667, 0.4578], ["N", 0.3333, 0.5, 0.4578], ["N", 0.5, 0.8333, 0.4578], ["N", 0.5, 0.3333, 0.4578], ["N", 0.6667, 0.6667, 0.4578], ["N", 0.8333, 1.0, 0.4578], ["N", 0.6667, 0.1667, 0.4578], ["N", 0.8333, 0.5, 0.4578], ["N", 0.0, 0.8333, 0.4578], ["N", 1.0, 0.3333, 0.4578], ["Ga", 0.1667, 0.6667, 0.4175], ["Ga", 0.3333, 1.0, 0.4175], ["Ga", 0.1667, 0.1667, 0.4175], ["Ga", 0.3333, 0.5, 0.4175], ["Ga", 0.5, 0.8333, 0.4175], ["Ga", 0.5, 0.3333, 0.4175], ["Ga", 0.6667, 0.6667, 0.4175], ["Ga", 0.8333, 1.0, 0.4175], ["Ga", 0.6667, 0.1667, 0.4175], ["Ga", 0.8333, 0.5, 0.4175], ["Ga", 0.0, 0.8333, 0.4175], ["Ga", 1.0, 0.3333, 0.4175], ["N", 0.0, 0.5, 0.4043], ["N", 0.1667, 0.8333, 0.4043], ["N", 0.0, 0.0, 0.4043], ["N", 0.1667, 0.3333, 0.4043], ["N", 0.3333, 0.6667, 0.4043], ["N", 0.3333, 0.1667, 0.4043], ["N", 0.5, 0.5, 0.4043], ["N", 0.6667, 0.8333, 0.4043], ["N", 0.5, 0.0, 0.4043], ["N", 0.6667, 0.3333, 0.4043], ["N", 0.8333, 0.6667, 0.4043], ["N", 0.8333, 0.1667, 0.4043], ["Ga", 0.0, 0.5, 0.364], ["Ga", 0.1667, 0.8333, 0.364], ["Ga", 0.0, 0.0, 0.364], ["Ga", 0.1667, 0.3333, 0.364], ["Ga", 0.3333, 0.6667, 0.364], ["Ga", 0.3333, 0.1667, 0.364], ["Ga", 0.5, 0.5, 0.364], ["Ga", 0.6667, 0.8333, 0.364], ["Ga", 0.5, 0.0, 0.364], ["Ga", 0.6667, 0.3333, 0.364], ["Ga", 0.8333, 0.6667, 0.364], ["Ga", 0.8333, 0.1667, 0.364], ["N", 0.1667, 0.6667, 0.3508], ["N", 0.3333, 1.0, 0.3508], ["N", 0.1667, 0.1667, 0.3508], ["N", 0.3333, 0.5, 0.3508], ["N", 0.5, 0.8333, 0.3508], ["N", 0.5, 0.3333, 0.3508], ["N", 0.6667, 0.6667, 0.3508], ["N", 0.8333, 1.0, 0.3508], ["N", 0.6667, 0.1667, 0.3508], ["N", 0.8333, 0.5, 0.3508], ["N", 0.0, 0.8333, 0.3508], ["N", 1.0, 0.3333, 0.3508], ["H", 0.3333, 1.0, 0.3298], ["H", 0.1667, 0.1667, 0.3298], ["H", 0.3333, 0.5, 0.3298], ["H", 0.5, 0.8333, 0.3298], ["H", 0.6667, 0.6667, 0.3298], ["H", 0.6667, 0.1667, 0.3298], ["H", 0.8333, 0.5, 0.3298], ["H", 0.0, 0.8333, 0.3298], ["H", 1.0, 0.3333, 0.3298], ["Ga", 0.0005, 0.4989, 0.0033], ["Ga", 0.1575, 0.8285, 0.9986], ["Ga", 0.0065, 0.0069, 0.9994], ["Ga", 0.1659, 0.3384, 0.9992], ["Ga", 0.3349, 0.6716, 0.0002], ["Ga", 0.3332, 0.1699, 0.998], ["Ga", 0.4954, 0.4996, 0.0009], ["Ga", 0.6656, 0.8397, 0.0008], ["Ga", 0.4993, 0.0049, 0.0017], ["Ga", 0.668, 0.3364, 0.0004], ["Ga", 0.8337, 0.6685, 0.0053], ["Ga", 0.8363, 0.1693, 0.9977], ["N", 0.1684, 0.6708, 0.0134], ["N", 0.3257, 0.9988, 0.0117], ["N", 0.1705, 0.1738, 0.0126], ["N", 0.3341, 0.5053, 0.0133], ["N", 0.5019, 0.8374, 0.0145], ["N", 0.4998, 0.3361, 0.0138], ["N", 0.665, 0.6697, 0.0118], ["N", 0.8359, 0.0011, 0.0122], ["N", 0.6708, 0.1711, 0.0127], ["N", 0.8322, 0.5024, 0.0145], ["N", 0.9982, 0.8358, 0.0141], ["N", 0.9984, 0.3304, 0.0141], ["Ga", 0.1679, 0.6683, 0.0536], ["Ga", 0.3316, 0.0001, 0.0528], ["Ga", 0.1681, 0.1685, 0.0529], ["Ga", 0.3327, 0.5004, 0.0534], ["Ga", 0.4999, 0.8336, 0.0541], ["Ga", 0.4994, 0.3329, 0.0535], ["Ga", 0.6652, 0.667, 0.0539], ["Ga", 0.8343, 0.0009, 0.0529], ["Ga", 0.6684, 0.1675, 0.0531], ["Ga", 0.8326, 0.499, 0.0546], ["Ga", 0.0014, 0.8351, 0.0542], ["Ga", 0.9998, 0.3315, 0.0537], ["N", 0.0, 0.5, 0.0667], ["N", 0.1667, 0.8333, 0.0667], ["N", 0.0, 0.0, 0.0667], ["N", 0.1667, 0.3333, 0.0667], ["N", 0.3333, 0.6667, 0.0667], ["N", 0.3333, 0.1667, 0.0667], ["N", 0.5, 0.5, 0.0667], ["N", 0.6667, 0.8333, 0.0667], ["N", 0.5, 0.0, 0.0667], ["N", 0.6667, 0.3333, 0.0667], ["N", 0.8333, 0.6667, 0.0667], ["N", 0.8333, 0.1667, 0.0667], ["Ga", 0.0, 0.5, 0.107], ["Ga", 0.1667, 0.8333, 0.107], ["Ga", 0.0, 0.0, 0.107], ["Ga", 0.1667, 0.3333, 0.107], ["Ga", 0.3333, 0.6667, 0.107], ["Ga", 0.3333, 0.1667, 0.107], ["Ga", 0.5, 0.5, 0.107], ["Ga", 0.6667, 0.8333, 0.107], ["Ga", 0.5, 0.0, 0.107], ["Ga", 0.6667, 0.3333, 0.107], ["Ga", 0.8333, 0.6667, 0.107], ["Ga", 0.8333, 0.1667, 0.107], ["N", 0.1667, 0.6667, 0.1202], ["N", 0.3333, 1.0, 0.1202], ["N", 0.1667, 0.1667, 0.1202], ["N", 0.3333, 0.5, 0.1202], ["N", 0.5, 0.8333, 0.1202], ["N", 0.5, 0.3333, 0.1202], ["N", 0.6667, 0.6667, 0.1202], ["N", 0.8333, 1.0, 0.1202], ["N", 0.6667, 0.1667, 0.1202], ["N", 0.8333, 0.5, 0.1202], ["N", 0.0, 0.8333, 0.1202], ["N", 1.0, 0.3333, 0.1202], ["Ga", 0.1667, 0.6667, 0.1605], ["Ga", 0.3333, 1.0, 0.1605], ["Ga", 0.1667, 0.1667, 0.1605], ["Ga", 0.3333, 0.5, 0.1605], ["Ga", 0.5, 0.8333, 0.1605], ["Ga", 0.5, 0.3333, 0.1605], ["Ga", 0.6667, 0.6667, 0.1605], ["Ga", 0.8333, 1.0, 0.1605], ["Ga", 0.6667, 0.1667, 0.1605], ["Ga", 0.8333, 0.5, 0.1605], ["Ga", 0.0, 0.8333, 0.1605], ["Ga", 1.0, 0.3333, 0.1605], ["N", 0.0, 0.5, 0.1737], ["N", 0.1667, 0.8333, 0.1737], ["N", 0.0, 0.0, 0.1737], ["N", 0.1667, 0.3333, 0.1737], ["N", 0.3333, 0.6667, 0.1737], ["N", 0.3333, 0.1667, 0.1737], ["N", 0.5, 0.5, 0.1737], ["N", 0.6667, 0.8333, 0.1737], ["N", 0.5, 0.0, 0.1737], ["N", 0.6667, 0.3333, 0.1737], ["N", 0.8333, 0.6667, 0.1737], ["N", 0.8333, 0.1667, 0.1737], ["Ga", 0.0, 0.5, 0.214], ["Ga", 0.1667, 0.8333, 0.214], ["Ga", 0.0, 0.0, 0.214], ["Ga", 0.1667, 0.3333, 0.214], ["Ga", 0.3333, 0.6667, 0.214], ["Ga", 0.3333, 0.1667, 0.214], ["Ga", 0.5, 0.5, 0.214], ["Ga", 0.6667, 0.8333, 0.214], ["Ga", 0.5, 0.0, 0.214], ["Ga", 0.6667, 0.3333, 0.214], ["Ga", 0.8333, 0.6667, 0.214], ["Ga", 0.8333, 0.1667, 0.214], ["N", 0.1667, 0.6667, 0.2272], ["N", 0.3333, 1.0, 0.2272], ["N", 0.1667, 0.1667, 0.2272], ["N", 0.3333, 0.5, 0.2272], ["N", 0.5, 0.8333, 0.2272], ["N", 0.5, 0.3333, 0.2272], ["N", 0.6667, 0.6667, 0.2272], ["N", 0.8333, 1.0, 0.2272], ["N", 0.6667, 0.1667, 0.2272], ["N", 0.8333, 0.5, 0.2272], ["N", 0.0, 0.8333, 0.2272], ["N", 1.0, 0.3333, 0.2272], ["H", 0.3333, 1.0, 0.2482], ["H", 0.1667, 0.1667, 0.2482], ["H", 0.3333, 0.5, 0.2482], ["H", 0.5, 0.8333, 0.2482], ["H", 0.6667, 0.6667, 0.2482], ["H", 0.6667, 0.1667, 0.2482], ["H", 0.8333, 0.5, 0.2482], ["H", 0.0, 0.8333, 0.2482], ["H", 1.0, 0.3333, 0.2482], ["O", 0.54, 0.1041, 0.8293], ["O", 0.1557, 0.1745, 0.661], ["Si", 0.3156, 0.8164, 0.626], ["O", 0.3794, 0.7386, 0.8746], ["Si", 0.9062, 0.5862, 0.8619], ["Si", 0.7765, 0.2643, 0.883], ["O", 0.0926, 0.4633, 0.9185], ["O", 0.8935, 0.1492, 0.8101], ["O", 0.9111, 0.4661, 0.7859], ["O", 0.927, 0.1541, 0.7113], ["Si", 0.9356, 0.6013, 0.6359], ["Si", 0.1256, 0.8683, 0.885], ["O", 0.317, 0.8299, 0.7458], ["Si", 0.161, 0.3753, 0.9307], ["Ta", 0.5345, 0.9811, 0.6615], ["O", 0.5016, 0.4842, 0.9615], ["Si", 0.6332, 0.5626, 0.849], ["O", 0.0651, 0.0076, 0.9641], ["O", 0.7051, 0.8059, 0.7915], ["Si", 0.5189, 0.3382, 0.9509], ["O", 0.6328, 0.5789, 0.7625], ["O", 0.3283, 0.6863, 0.6147], ["Si", 0.5629, 0.4263, 0.6336], ["O", 0.1727, 0.9563, 0.7501], ["Ta", 0.4836, 0.2044, 0.8545], ["O", 0.2847, 0.2126, 0.7669], ["O", 0.7002, 0.9555, 0.7353], ["O", 0.4531, 0.4441, 0.724], ["O", 0.8519, 0.4279, 0.8733], ["Si", 0.1429, 0.0979, 0.8492], ["Si", 0.2654, 0.2385, 0.6337], ["O", 0.3791, 0.2037, 0.9612], ["O", 0.8742, 0.6949, 0.787], ["O", 0.1849, 0.3768, 0.9632], ["O", 0.5347, 0.9003, 0.7759], ["O", 0.0757, 0.8989, 0.9146], ["O", 0.6603, 0.3573, 0.9633], ["Ta", 0.0477, 0.5938, 0.9351], ["Si", 0.4836, 0.854, 0.9509], ["O", 0.3599, 0.7082, 0.963], ["O", 0.3345, 0.972, 0.7913], ["O", 0.2907, 0.1343, 0.6146], ["Si", 0.8023, 0.1226, 0.7327], ["O", 0.586, 0.1862, 0.7743], ["Si", 0.4367, 0.686, 0.8496], ["O", 0.6056, 0.2034, 0.8816], ["O", 0.6677, 0.538, 0.6568], ["O", 0.2986, 0.9274, 0.8834], ["O", 0.6813, 0.1802, 0.6625], ["O", 0.7864, 0.8026, 0.6704], ["O", 0.565, 0.3943, 0.854], ["O", 0.842, 0.7881, 0.9478], ["O", 0.4245, 0.6658, 0.7264], ["O", 0.1844, 0.1602, 0.7166], ["O", 0.0494, 0.1688, 0.856], ["Ta", 0.1009, 0.2413, 0.6906], ["Si", 0.3039, 0.5093, 0.8028], ["Si", 0.7249, 0.8204, 0.9348], ["O", 0.9884, 0.7466, 0.6521], ["O", 0.8541, 0.1448, 0.9614], ["O", 0.1182, 0.7311, 0.7841], ["Ta", 0.9708, 0.333, 0.7906], ["O", 0.0458, 0.2141, 0.9214], ["Si", 0.4791, 0.1074, 0.7988], ["O", 0.3001, 0.57, 0.8331], ["O", 0.9537, 0.6069, 0.8299], ["O", 0.5003, 0.9422, 0.7018], ["O", 0.643, 0.3508, 0.6186], ["O", 0.5073, 0.6135, 0.6813], ["O", 0.5038, 0.9926, 0.9648], ["Si", 0.2934, 0.2279, 0.7992], ["O", 0.7118, 0.6181, 0.7099], ["O", 0.4678, 0.9682, 0.6181], ["Si", 0.2633, 0.1182, 0.739], ["O", 0.8901, 0.2193, 0.7594], ["O", 0.9873, 0.4895, 0.9672], ["O", 0.6466, 0.5759, 0.8163], ["O", 0.7244, 0.8012, 0.6128], ["O", 0.7823, 0.627, 0.8646], ["Si", 0.9655, 0.626, 0.7968], ["O", 0.6001, 0.6764, 0.9205], ["Ta", 0.4942, 0.8543, 0.7342], ["O", 0.8174, 0.1788, 0.8615], ["Ta", 0.8537, 0.3078, 0.6465], ["O", 0.0169, 0.3757, 0.8305], ["O", 0.0756, 0.7756, 0.962], ["O", 0.9926, 0.2966, 0.6667], ["Ta", 0.8696, 0.818, 0.6346], ["O", 0.4165, 0.3261, 0.6501], ["O", 0.1642, 0.4434, 0.7834], ["Si", 0.4015, 0.5358, 0.7064], ["O", 0.43, 0.2203, 0.8111], ["O", 0.6908, 0.179, 0.7268], ["O", 0.5249, 0.5108, 0.6121], ["O", 0.3355, 0.8381, 0.6588], ["O", 0.4335, 0.6361, 0.7872], ["O", 0.2213, 0.7436, 0.9192], ["Si", 0.3477, 0.821, 0.8981], ["O", 0.6542, 0.3868, 0.7368], ["Si", 0.4835, 0.5144, 0.9274], ["Si", 0.6691, 0.6466, 0.6793], ["O", 0.2392, 0.4288, 0.6985], ["O", 0.5317, 0.8127, 0.8286], ["O", 0.8385, 0.2101, 0.6147], ["O", 0.6307, 0.9028, 0.6549], ["O", 0.8953, 0.5798, 0.9214], ["O", 0.046, 0.7046, 0.8772], ["O", 0.8685, 0.4786, 0.6595], ["O", 0.0783, 0.9426, 0.8618], ["O", 0.4867, 0.8783, 0.918], ["Si", 0.6156, 0.5077, 0.7329], ["O", 0.162, 0.1047, 0.8159], ["O", 0.9975, 0.9818, 0.6176], ["O", 0.3263, 0.3786, 0.8094], ["O", 0.848, 0.6475, 0.6131], ["O", 0.3245, 0.457, 0.9182], ["O", 0.2063, 0.3226, 0.6163], ["Si", 0.5544, 0.7973, 0.7957], ["O", 0.1816, 0.817, 0.6135], ["O", 0.5319, 0.6182, 0.8607], ["O", 0.4218, 0.1456, 0.7316], ["O", 0.801, 0.9707, 0.9195], ["O", 0.9841, 0.5069, 0.6169], ["O", 0.6313, 0.8398, 0.9603], ["Si", 0.9449, 0.214, 0.8408], ["Si", 0.0177, 0.8703, 0.9458], ["Si", 0.2307, 0.8684, 0.767], ["O", 0.5243, 0.3939, 0.9192], ["Si", 0.586, 0.2221, 0.7411], ["O", 0.3023, 0.1725, 0.8626], ["Si", 0.7173, 0.667, 0.7887], ["Si", 0.8785, 0.1404, 0.9289], ["O", 0.8094, 0.2216, 0.9129]]}, "definitions": "The barrier for holes is the channel's valence edge less the insulator's, and that for electrons is the insulator's conduction edge less the channel's. By our own rule, the glass's valence edge passes over one filled level for every 20 anions, which in oxides usually puts it 0.2 to 0.7 eV under the highest, and with nitrogen can put it further. Its conduction edge passes over up to as many empty levels that are spread over fewer than ten atoms.", "run_times": ["r²SCAN and HSE06 on the channel's crystal (4 atoms): 11 s on 16 vCPUs (Intel Xeon).", "melt, quench and vibrations of the glass with PET-MAD, 6 runs (124 atoms): 1,035 to 2,204 s each on 4 vCPUs (AMD EPYC, Intel Xeon).", "r²SCAN relaxation of the glass in the DFT code, 6 runs (124 atoms): 179 to 843 s each on 16 vCPUs (AMD EPYC).", "levels of the glass in the DFT code, once with HSE06 and twice with dielectric-dependent PBE0, 6 runs (124 atoms): 319 to 1,192 s each on 16 vCPUs (AMD EPYC, Intel Xeon).", "melt and quench of the insulator on the channel with PET-MAD, 10 runs (301 atoms): 680 to 3,142 s each on 16 vCPUs (AMD EPYC, Intel Xeon).", "r²SCAN relaxation of the stack in the DFT code, 10 runs (391 atoms): 357 to 990 s each on 16 vCPUs (AMD EPYC, Intel Xeon)."]}